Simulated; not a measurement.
{"material": "amorphous Hf₇₉Zr₁₅Ba₆ oxide", "nominal_atomic_percent": {"Ba": 2.04, "Hf": 26.87, "O": 65.99, "Zr": 5.1}, "how_its_cells_were_made": "The learned potential PET-MAD-S 1.6 cooled 6 melts of about 100 atoms (starting temperature 4200 to 4500 K) at 93 to 99 K/ps, with its pressure corrected to DFT's, to 45% of their starting temperature, and then to 300 K in a few ps. VASP, in r²SCAN+rVV10 without spin, then relaxed each glass's atoms and volume at 0 K. Springs kept the hot anions from pairing. So fast a quench leaves more disorder than a real glass has, and the composition may really crystallise or unmix.", "cell": "Number 5 of 6. One cell's values scatter about the glass's.", "atoms_in_the_cell": {"Ba": 2, "Hf": 27, "O": 66, "Zr": 5}, "structure": {"method": "A learned potential's quench, last relaxed in r²SCAN+rVV10 by our DFT code.", "cubic_cell_side_angstrom": 10.794, "positions_angstrom": {"Ba": [[1.76, 1.5, 9.13], [2.33, 3.38, 1.97]], "Hf": [[7.74, 0.27, 4.69], [3.23, 6.41, 0.5], [10.72, 9.08, 4.13], [2.82, 10.42, 3.05], [6.42, 5.78, 0.42], [10.75, 8.08, 7.75], [4.86, 1.1, 7.08], [5.53, 5.38, 3.79], [0.96, 9.48, 0.6], [5.03, 3.31, 9.65], [2.12, 5.13, 8.23], [3.06, 8.73, 8.89], [9.61, 0.34, 7.36], [8.89, 8.64, 10.56], [5.55, 2.31, 2.72], [7.98, 7.09, 5.05], [5.75, 10.74, 10.05], [0.13, 5.24, 5.38], [8.64, 3.77, 2.78], [6.13, 8.81, 2.12], [2.08, 10.12, 6.26], [8.67, 2.93, 9.85], [8.5, 5.83, 8.68], [7.18, 8.83, 7.8], [2.89, 3.54, 5.43], [0.09, 1.66, 4.82], [4.98, 6.47, 7.1]], "O": [[4.99, 2.7, 0.88], [6.68, 4.7, 2.05], [8.44, 4.07, 7.69], [1.6, 6.15, 1.8], [1.15, 3.84, 6.56], [7.01, 4.21, 9.91], [9.79, 1.64, 8.83], [6.33, 1.5, 5.58], [0.67, 0.93, 6.71], [3.95, 5.92, 2.45], [7.45, 1.28, 10.3], [4.47, 8.4, 7.24], [9.05, 2.59, 1.09], [6.43, 7.93, 6.06], [1.35, 8.85, 2.6], [8.84, 8.59, 4.19], [10.65, 9.46, 6.18], [4.61, 1.41, 9.23], [10.16, 3.36, 4.02], [6.12, 10.74, 1.3], [4.38, 3.64, 3.89], [8.06, 10.11, 6.41], [9.67, 0.27, 3.79], [8.05, 9.21, 1.56], [10.07, 7.13, 9.41], [3.44, 6.63, 8.81], [0.41, 7.13, 4.56], [8.76, 7.27, 7.08], [6.35, 9.79, 4.02], [4.27, 6.74, 4.9], [3.58, 5.02, 6.79], [1.9, 5.12, 4.35], [1.81, 2.42, 4.17], [1.29, 10.78, 4.37], [4.2, 9.65, 10.2], [5.81, 3.02, 7.63], [8.14, 6.66, 10.69], [1.62, 5.4, 10.25], [0.42, 6.1, 7.26], [4.2, 8.91, 2.9], [1.86, 8.32, 7.21], [6.57, 6.63, 8.44], [4.63, 5.1, 10.59], [6.64, 7.1, 3.44], [3.1, 3.61, 9.1], [3.11, 10.58, 7.9], [7.01, 9.07, 9.85], [9.65, 5.2, 1.97], [8.95, 1.73, 5.95], [9.77, 4.6, 9.93], [2.39, 8.11, 0.06], [8.94, 5.36, 4.96], [1.97, 0.29, 1.31], [9.9, 10.46, 0.37], [4.09, 1.12, 3.01], [7.49, 1.54, 2.93], [9.16, 9.43, 8.56], [2.61, 8.73, 4.78], [6.29, 5.33, 5.83], [10.4, 7.96, 0.97], [6.98, 3.66, 4.12], [0.98, 9.45, 9.28], [6.1, 10.51, 7.98], [5.37, 7.43, 0.83], [4.03, 10.62, 5.52], [3.25, 2.11, 6.66]], "Zr": [[4.79, 8.81, 5.05], [7.21, 3.41, 6.19], [2.4, 6.95, 3.61], [10.67, 6.02, 0.48], [8.22, 0.55, 1.25]]}}, "density": {"method": "The volume that VASP's r²SCAN+rVV10 gave after the learned potential's quench.", "known_error": "It was 4% from the measured density (root mean square) in 45 oxide glasses and dense films.", "g_per_cm3": 8.72}, "thermal_conductivity": {"method": "Calculated by the harmonic theory of Allen and Feldman, in r²SCAN+rVV10 without spin, by our plane-wave PAW DFT code. That relaxed the cell's atoms again at its volume, to 0.003 eV/Å, and found its force constants by perturbation theory, at 500 eV and Γ. They were interpolated to 4×4×4 wavevectors, with the long-ranged forces of the Born charges. A mode's diffusivity sums its couplings to the others by the heat flux, and we gave that sum's delta function a Gaussian's standard deviation of 1.1 meV, which is four spacings of the lower half of the modes. The modes have Bose–Einstein statistics, and the structure is frozen at every temperature. Anharmonicity, the long free paths of sound waves, any electrons' heat and a film's interfaces are left out.", "known_error": "It usually reads low, and it failed its check on films. For about 55 bulk oxide glasses at room temperature, it gave a median 0.8 of the measured value, and 0.65 to 1.1 for eight in ten. About a quarter of those were measured as diffusivities, which we multiplied by our own heat capacities. For 19 oxide and nitride films the median was 0.8 too, but that range was 0.5 to 1.6, and it predicted the changes between one laboratory's films no better than assuming none. In–Zn and In–Ga–Zn oxides read 0.45 to 0.75, and no oxide of Hf or Zr could be checked. Other temperatures are nearly unchecked, and the cold values can be much lower still, as Si₃N₄'s was at 100 K.", "cautions": ["Some of these results are doubtful; see the notes after them."], "at_300_k_w_per_m_k": 0.838, "along_x_y_and_z_at_300_k_w_per_m_k": [0.828, 0.858, 0.827], "by_temperature_w_per_m_k": {"100 K": 0.408, "150 K": 0.565, "200 K": 0.686, "250 K": 0.775, "300 K": 0.838, "400 K": 0.917, "500 K": 0.961, "600 K": 0.987}, "notes_on_the_results": {"cautions": ["In this cell, some interpolated modes away from Γ are imaginary, and are left out."]}}, "dielectric_response": {"method": "Perturbation theory in r²SCAN+rVV10 by our DFT code, on a shifted 2×2×2 mesh, with the ions' part from the harmonic modes at Γ. One soft mode can dominate that part in a cell.", "known_error": "These weren't themselves checked against measurements. In 356 oxide cells both constants were a median 2% above those of a method in VASP, whose static constant erred by about 25% against measured oxides. That one was 1.6 to 1.8 times too high for five of nine films with much La or Zr, and only 0.4 to 0.6 of the four highest measured constants, those of Nb₂O₅, SrTa₂O₆, LaLuO₃ and a bismuth borate.", "electronic_dielectric_constant": 4.44, "static_dielectric_constant": 24.0, "mean_born_charges_e": {"Ba": 2.88, "Hf": 5.01, "O": -2.52, "Zr": 5.03}}, "run_times": ["r²SCAN+rVV10 relaxation, perturbation theory with a field and Allen–Feldman sums in our DFT code (100 atoms): 815 s on 16 vCPUs (AMD EPYC)."]}